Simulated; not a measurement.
{"formula": "BaAlSiH", "space_group": "P3m1", "property": "electric field gradients and quadrupole couplings", "method": {"name": "r²SCAN", "program": "dft", "known_error": "In our tests on 74 crystals, 83 quadrupole couplings of various elements lay typically 10% from the measured ones, and within 25% four times in five, though small ones can be far off."}, "notes": ["The gradients are for atoms at rest. Vzz is the tensor's principal value of largest size. A coupling is the size of eQVzz/h, for the isotope's tabulated quadrupole moment Q (Stone, IAEA, INDC(NDS)-0833, 2021).", "Our tests had no ²H."], "values": {"sites": {"Ba": {"Vzz_1e21_V_per_m2": 2.89, "asymmetry": 0.0, "isotope": "137Ba", "quadrupole_coupling_size_MHz": 16.5, "highest_NQR_line_MHz": 8.25}, "Al": {"Vzz_1e21_V_per_m2": 1.29, "asymmetry": 0.0, "Vzz_axis": "along c (towards a neighbouring H)", "isotope": "27Al", "quadrupole_coupling_size_MHz": 4.56, "highest_NQR_line_MHz": 1.37}, "Si": {"Vzz_1e21_V_per_m2": -1.67, "asymmetry": 0.0}, "H": {"Vzz_1e21_V_per_m2": 0.5, "asymmetry": 0.0, "isotope": "2H", "quadrupole_coupling_size_MHz": 0.034, "highest_NQR_line_MHz": 0.026}}}, "structure": {"cell": {"a": 4.318, "c": 5.257}, "sites": [["Ba", "1a", 0, 0, 0], ["Al", "1b", "1/3", "2/3", 0.4622], ["Si", "1c", "2/3", "1/3", 0.5419], ["H", "1b", "1/3", "2/3", 0.1338]], "relaxed_in": "r²SCAN", "starting_structure": "a calculated one from the Materials Project"}, "ground_state": {"method": "r²SCAN", "program": "dft", "energy_above_hull_meV_per_atom": 0, "magnetic_order": "none"}, "notes_on_the_results": {"notes": ["By Löwdin's projections, Al's p orbital along the axis of Vzz holds 0.60 electrons, and the two across it 0.70 each on average. These counts move charge from anions to cations, so they compare only between sites with like neighbours, and to about 0.03 electron. In our tests an imbalance of under 0.2 electron followed the gradient poorly.", "The remaining notes are on the crystal's structure and ground state.", "At its size, the gap in r²SCAN is typically 20 to 40% too narrow, by our tests, and can be under half the real one."]}, "run_times": {"this_property": ["r²SCAN single point with electric field gradients (4 atoms, 525 k-points): 5 s on 4 vCPUs (AMD EPYC).", "r²SCAN single point (4 atoms, 525 k-points): 4 s on 4 vCPUs (AMD EPYC).", "Together these used 36 vCPU-seconds."]}}